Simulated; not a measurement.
{"formula": "MoP2O7", "space_group": "P2_1", "property": "orbital make-up of the electronic states", "method": {"name": "r²SCAN+U (U = 2.7 eV on Mo), with Löwdin's projections of the states", "program": "our DFT code", "known_error": "In our tests on eleven compounds of Cr to Ni, VASP's U, which acts on other orbitals than our DFT code's, gave the d states 1 to 9 points more of the valence edge, in one made the lowest empty state another band's, and moved the d states' centre up by up to 0.4 eV and the anion's p down by up to 0.6 in the five where those were compared, while another choice of orbitals often changes a share by 10 to 60% of itself."}, "notes": ["Our DFT code projects the states on free atoms' orbitals, made orthogonal by Löwdin's method, and our own script averages over energy, so counts and shares are approximate.", "A shell's centre is the mean energy of the middle 80% of its filled states, over all its element's atoms, and its marks are the means around their 10% and 90% points. Its count includes its share of the bonds, so a formally empty shell has one too.", "What a shell has below the lowest energy that is counted, as in the 2s bands of N, O and F, is left out, so its count can be short.", "Energies are from the valence-band top, and states are counted down to −12 eV. A shell may have gaps between its marks, so its centre is a mean and needn't be a level. Weight in a distant band can pull a mark far out, and the centre too.", "The U lowers the filled states of the shell that it acts on and raises the empty ones, so these figures depend on its size.", "The shares of the highest filled and the lowest empty state are means over any states that are degenerate with them. Those within 0.3 eV can differ, since a flatter band nearby can outweigh that state.", "The rest of the states lies in shells that aren't named, such as most elements' outer s, or in no orbital, as between the atoms. Most metals' empty p shells aren't projected on, so their neighbours' counts and shares take in part of that weight.", "The remaining notes are on the crystal's structure and ground state.", "The gap in r²SCAN+U may be too narrow, but a U on Mo or W can also open a gap in a crystal that is really a metal.", "r²SCAN+U can choose the wrong magnetic order, or give one to a crystal that really has none."], "caution": "The crystal's structure or ground state is in some doubt; see the notes after the results.", "structure": {"cell": {"a": 4.915, "b": 8.325, "c": 7.037, "beta": 106.54}, "sites": [["Mo", "2a", 0.2193, 0, 0.2286], ["P", "2a", 0.237, 0.7367, 0.6118], ["P", "2a", 0.3846, 0.3108, 0.0025], ["O", "2a", -0.0091, 0.6802, 0.685], ["O", "2a", 0.1466, 0.4336, 0.9622], ["O", "2a", 0.1379, 0.8386, 0.4303], ["O", "2a", 0.2856, 0.1396, 0.0042], ["O", "2a", 0.4243, 0.854, 0.7795], ["O", "2a", 0.4258, 0.5948, 0.5901], ["O", "2a", 0.4336, 0.827, 0.1401]], "relaxed_in": "r²SCAN+U (U = 2.7 eV on Mo)", "starting_structure": "a calculated one from the Alexandria database"}, "values": {"filled_shells": {"Mo 4d": {"electrons_per_atom": 3.7, "centre_eV": -3.8, "lower_mark_eV": -7.9, "upper_mark_eV": -0.2}, "P 3p": {"electrons_per_atom": 1.1, "centre_eV": -6.49, "lower_mark_eV": -9.6, "upper_mark_eV": -3.2}, "O 2p": {"electrons_per_atom": 5.0, "centre_eV": -4.12, "lower_mark_eV": -7.9, "upper_mark_eV": -1.8}}, "shares_within_0.3_eV_of_the_valence_band_top_percent": {"Mo 4d": 49, "O 2p": 45, "P 3p": 2, "the rest": 4}, "shares_within_0.3_eV_of_the_conduction_band_bottom_percent": {"Mo 4d": 70, "O 2p": 24, "P 3p": 3, "the rest": 4}, "shares_of_the_highest_filled_state_percent": {"Mo 4d": 49, "O 2p": 46, "P 3p": 1, "the rest": 3}, "shares_of_the_lowest_empty_state_percent": {"Mo 4d": 71, "O 2p": 20, "P 3p": 3, "the rest": 5}, "other_spins_edge_below_the_valence_band_top_eV": 1.38, "other_spins_edge_above_the_conduction_band_bottom_eV": 1.15, "top_and_bottom_have_opposite_spins": false}, "ground_state": {"method": "r²SCAN+U", "program": "our DFT code", "energy_above_hull_meV_per_atom": 0, "magnetic_order": "ferromagnetic"}, "notes_on_the_results": {"notes": ["The remaining notes are on the crystal's structure and ground state.", "The electrons with a U may settle in several states, and this is the lowest that a search found in this cell."]}, "run_times": {"this_property": ["Our DFT code, r²SCAN+U single point with density of states (20 atoms, 72 k-points, 756-point k-mesh for the density of states, spin-polarised): 2.2 min on 16 vCPUs (AMD EPYC)."]}}